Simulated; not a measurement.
{"property": "core-level binding energies and their shifts (XPS)", "surface": "Mo(110), with half a layer of O in threefold hollows (2×1)", "species": "Mo(CO)6 (hexacarbonylmolybdenum), after a reaction on the surface. It is split into C5MoO5 (bonded to the surface's Mo and O) and CO (bonded to the surface's Mo). Within the adsorbate 1 Mo–C bond opened.", "structure_from": "r²SCAN+rVV10 in our DFT code relaxed it, after a search with a learned potential. That search was for the whole adsorbate and met this product on the way, so other products may lie lower, and the barrier to it wasn't calculated. In that functional it lies at -1.96 eV from the clean slab and the free adsorbate.", "series": ["Core levels of the products of the adsorption of compounds of Mo on Mo(110), with half a layer of O in threefold hollows (2×1), changing the ligands", "Core levels of the products of the adsorption of Mo(CO)6 on metals with adsorbed O, changing the metal, with its usual cover of O", "Core levels of the products of the adsorption of Mo(CO)6 on the metals, nitrides and oxides that meet in selective deposition, changing the surface"], "slab": "The slab was cut from the bulk crystal, with 4 atomic layers. The lowest 2 are held at the bulk's places. Here its cell has 65 Mo, 14 O and 6 C in all, on 1.12 nm², which makes 0.89 of the added species per nm². The pattern of O is borrowed from W(110).", "definition": "A binding energy is the energy that takes one electron out of that atom's core shell, with the other electrons relaxed and the nuclei held, as in the main line of an X-ray photoelectron spectrum (XPS). It counts from the Fermi level. For a shift from a gas, the clean face's work function is added. A shift is this line less the other, so that a positive one is a higher binding energy. Its initial-state part is the change in the depth of the shell's Kohn–Sham level without a hole, and its final-state part is the rest, which is negative where the hole is better screened. Satellites, multiplets and vibrations are left out.", "method": "Plane-wave PAW DFT in VASP 6.6.1, in r²SCAN, RPBE and PBEsol, all on that one structure, with a cutoff of 450 eV, real-space projectors, Gaussian smearing of 0.15 eV, a Γ-centred 3×3 mesh, and the Coulomb kernel cut off across the vacuum. The PAW files are Mo_sv, O and C. Each energy is the difference of two self-consistent total energies, with and without the hole (ΔSCF). The hole is spherical and has no spin, and the rest of the core is frozen. The runs have no spin. The electron goes to the Fermi level. Our own classical correction, for a charge and its mirror image with the calculated dipole, takes out the repulsion of the hole's periodic images. Charges are Bader's, from critic2, and count the hole's own. They're only a rough guide to a shift, since a hole makes its atom's basin swell, and the border between two atoms of one element moves easily. So a species' gain of Bader electrons overstates what the hole draws from the slab, most of all where its atom is bonded to the surface. A bond here is a distance within about 0.4 Å of the sum of two covalent radii.", "scale": "The calculation gives only differences, so each functional is made to match one measured line of each element, which no shift depends on: Mo 3d5/2 at 227.9 eV from the Fermi level in molybdenum (as given by the X-Ray Data Booklet); O 1s at 539.9 eV in H2O gas (as given by Ozaki et al., 2016); C 1s at 290.84 eV in CH4 gas (as given by Wang and Chong, 2025).", "known_errors": "Our lab check was on faces of metals, clean and with atoms or small molecules. r²SCAN missed 19 measured shifts of the substrate's own top atoms by 0.07 eV on average, or 20% of their mean size (RPBE by 0.06 eV and PBEsol by 0.06 eV), and by 0.1 at most, and had the right sign in 15 of the 15 of 0.2 eV or more. It missed 34 binding energies by 0.20 eV on average, or 0.05% (RPBE by 0.26 eV and PBEsol by 0.27 eV), and by 0.7 at most. In a change of those from one species or surface to another it missed by 0.29 eV, or 23% of the changes' mean size. That met our own marks. It had no case like this one, with such a species on this sort of substrate, so these values' errors may be larger. A transition metal's own line in a compound is less sure: r²SCAN missed 6 measured shifts of Ti, Cr, Fe and Co between gases by 0.45 eV on average, or 18% (HSE06 by 0.30 eV). On the molecules by which we chose the PAW files, r²SCAN's shifts differed on average from those of all-electron PySCF, whose whole core relaxes, by 0.17 eV for Mo (3%; 4 molecules; 0.04 eV in the final-state part alone), 0.03 eV for O (2%; 8 molecules; 0.05 eV in the final-state part alone) and 0.05 eV for C (1%; 10 molecules; 0.03 eV in the final-state part alone). In tests on Al, Cu or Ru, a line moved by 0.02 eV on average and 0.07 at most with the holes twice as far apart, at the same coverage (6 holes, in PBEsol); by 0.01 eV on average and 0.02 at most with a finer k-mesh (6 holes, in PBEsol); by 0.04 eV on average and 0.14 at most with a cutoff of 600 eV and exact projectors (6 holes, in r²SCAN). At the top of a tall species the holes' distance moved one by 0.11 eV. No thicker slab of a metal was tested. No shift of a surface species from a free molecule was checked against measurements, and such a one also has the error of the face's vacuum level. The lines are for this coverage, and include the field of the species in the other cells. In three PBEsol tests outside metals, a quarter of the coverage moved a line by 0.14 to 0.37 eV, or 14 to 27% of the species' change to the vacuum level. A line also depends on its structure: bonds 0.02 Å shorter moved one molecule's Hf 4f by 0.22 eV.", "substrate": {"about": "Its own lines are of a hole in a supercell of 64 atoms of the bulk crystal, at the slab's calculated lattice. The scales' crystals have lattices of their own, so even a pure metal's line can differ a little from the one that sets its scale.", "binding_energy_eV": {"Mo 3d5/2": {"r²SCAN": 227.9, "RPBE": 227.9, "PBEsol": 227.9}}, "clean_face's_work_function_eV": {"r²SCAN": 5.09, "RPBE": 4.9, "PBEsol": 5.16}, "work_function_with_the_species_in_r²SCAN_eV": 5.19}, "lines": [{"line": "Mo 3d5/2", "atom": "Mo1", "which_is": "Mo in C5MoO5, bonded to 5 C, and to O of the surface", "atoms_like_it_with_itself": 1, "bond_lengths_ang": {"C": [2.0, 2.01, 2.04, 2.09, 2.21], "surface O": [2.14]}, "height_over_the_clean_face's_outermost_heavy_atom_ang": 1.5, "binding_energy_eV": {"r²SCAN": 228.18, "RPBE": 228.19, "PBEsol": 228.16}, "shifts": [{"from": "the substrate's own line", "eV": {"r²SCAN": 0.29, "RPBE": 0.29, "PBEsol": 0.26}, "initial-state_part_in_r²SCAN_eV": -0.13, "final-state_part_in_r²SCAN_eV": 0.42}, {"from": "free Mo(CO)6's Mo bonded to 6 C", "eV": {"r²SCAN": -1.57, "RPBE": -1.62, "PBEsol": -1.48}, "initial-state_part_in_r²SCAN_eV": 0.92, "final-state_part_in_r²SCAN_eV": -2.49}], "in_r²SCAN": {"bader_charge_without_and_with_the_hole_e": [1.42, 1.09], "species'_gain_of_bader_electrons_with_the_hole": 0.93, "correction_for_the_hole's_images_already_included_eV": -0.01}}, {"line": "O 1s", "atom": "O2", "which_is": "O in C5MoO5, bonded to C, and to Mo of the surface", "atoms_like_it_with_itself": 1, "bond_lengths_ang": {"C": [1.25], "surface Mo": [2.17]}, "height_over_the_clean_face's_outermost_heavy_atom_ang": 0.9, "binding_energy_eV": {"r²SCAN": 530.92, "RPBE": 530.93, "PBEsol": 531.09}, "shifts": [{"from": "free Mo(CO)6's O bonded to C", "eV": {"r²SCAN": -3.77, "RPBE": -3.73, "PBEsol": -3.55}, "initial-state_part_in_r²SCAN_eV": -0.71, "final-state_part_in_r²SCAN_eV": -3.06}], "in_r²SCAN": {"bader_charge_without_and_with_the_hole_e": [-1.15, -0.77], "species'_gain_of_bader_electrons_with_the_hole": 0.9, "correction_for_the_hole's_images_already_included_eV": 0.0}}, {"line": "O 1s", "atom": "O3", "which_is": "O in C5MoO5, bonded to C, and to Mo of the surface", "atoms_like_it_with_itself": 1, "bond_lengths_ang": {"C": [1.18], "surface Mo": [2.46]}, "height_over_the_clean_face's_outermost_heavy_atom_ang": 1.3, "binding_energy_eV": {"r²SCAN": 531.92, "RPBE": 531.87, "PBEsol": 532.0}, "shifts": [{"from": "free Mo(CO)6's O bonded to C", "eV": {"r²SCAN": -2.77, "RPBE": -2.8, "PBEsol": -2.64}, "initial-state_part_in_r²SCAN_eV": -0.01, "final-state_part_in_r²SCAN_eV": -2.76}], "in_r²SCAN": {"bader_charge_without_and_with_the_hole_e": [-1.16, -0.76], "species'_gain_of_bader_electrons_with_the_hole": 0.83, "correction_for_the_hole's_images_already_included_eV": 0.0}}, {"line": "C 1s", "atom": "C4", "which_is": "C in C5MoO5, bonded to O and Mo, and to 3 Mo of the surface", "atoms_like_it_with_itself": 1, "bond_lengths_ang": {"O": [1.25], "Mo": [2.21], "surface Mo": [2.14, 2.35, 2.36]}, "height_over_the_clean_face's_outermost_heavy_atom_ang": 0.5, "binding_energy_eV": {"r²SCAN": 284.73, "RPBE": 284.76, "PBEsol": 284.98}, "shifts": [{"from": "free Mo(CO)6's C bonded to O and Mo", "eV": {"r²SCAN": -3.57, "RPBE": -3.4, "PBEsol": -3.27}, "initial-state_part_in_r²SCAN_eV": -0.04, "final-state_part_in_r²SCAN_eV": -3.53}], "in_r²SCAN": {"bader_charge_without_and_with_the_hole_e": [0.17, -0.48], "species'_gain_of_bader_electrons_with_the_hole": 1.12, "correction_for_the_hole's_images_already_included_eV": 0.0}}, {"line": "C 1s", "atom": "C5", "which_is": "C in CO, bonded to O, and to 2 Mo of the surface", "atoms_like_it_with_itself": 1, "bond_lengths_ang": {"O": [1.16], "surface Mo": [2.01, 2.5]}, "height_over_the_clean_face's_outermost_heavy_atom_ang": 0.6, "binding_energy_eV": {"r²SCAN": 285.2, "RPBE": 285.1, "PBEsol": 285.32}, "shifts": [{"from": "free Mo(CO)6's C bonded to O and Mo", "eV": {"r²SCAN": -3.1, "RPBE": -3.06, "PBEsol": -2.93}, "initial-state_part_in_r²SCAN_eV": -0.02, "final-state_part_in_r²SCAN_eV": -3.08}], "in_r²SCAN": {"bader_charge_without_and_with_the_hole_e": [0.67, -0.01], "species'_gain_of_bader_electrons_with_the_hole": 1.13, "correction_for_the_hole's_images_already_included_eV": 0.0}}, {"line": "C 1s", "atom": "C6", "which_is": "C in C5MoO5, bonded to O and Mo, and to Mo of the surface", "atoms_like_it_with_itself": 1, "bond_lengths_ang": {"O": [1.18], "Mo": [2.0], "surface Mo": [2.46]}, "height_over_the_clean_face's_outermost_heavy_atom_ang": 1.1, "binding_energy_eV": {"r²SCAN": 285.63, "RPBE": 285.53, "PBEsol": 285.75}, "shifts": [{"from": "free Mo(CO)6's C bonded to O and Mo", "eV": {"r²SCAN": -2.67, "RPBE": -2.63, "PBEsol": -2.5}, "initial-state_part_in_r²SCAN_eV": 0.37, "final-state_part_in_r²SCAN_eV": -3.04}], "in_r²SCAN": {"bader_charge_without_and_with_the_hole_e": [0.56, -0.09], "species'_gain_of_bader_electrons_with_the_hole": 0.97, "correction_for_the_hole's_images_already_included_eV": 0.0}}, {"line": "O 1s", "atom": "O7", "which_is": "O in CO, bonded to C", "atoms_like_it_with_itself": 1, "bond_lengths_ang": {"C": [1.16]}, "height_over_the_clean_face's_outermost_heavy_atom_ang": 1.7, "binding_energy_eV": {"r²SCAN": 531.38, "RPBE": 531.36, "PBEsol": 531.44}, "shifts": [{"from": "free Mo(CO)6's O bonded to C", "eV": {"r²SCAN": -3.31, "RPBE": -3.31, "PBEsol": -3.2}, "initial-state_part_in_r²SCAN_eV": -0.34, "final-state_part_in_r²SCAN_eV": -2.97}], "in_r²SCAN": {"bader_charge_without_and_with_the_hole_e": [-1.11, -0.73], "species'_gain_of_bader_electrons_with_the_hole": 1.02, "correction_for_the_hole's_images_already_included_eV": 0.0}}, {"line": "C 1s", "atom": "C8", "which_is": "C in C5MoO5, bonded to O and Mo", "atoms_like_it_with_itself": 3, "bond_lengths_ang": {"O": [1.14], "Mo": [2.04]}, "height_over_the_clean_face's_outermost_heavy_atom_ang": 2.8, "binding_energy_eV": {"r²SCAN": 285.98, "RPBE": 285.8, "PBEsol": 286.01}, "shifts": [{"from": "free Mo(CO)6's C bonded to O and Mo", "eV": {"r²SCAN": -2.32, "RPBE": -2.36, "PBEsol": -2.23}, "initial-state_part_in_r²SCAN_eV": 0.41, "final-state_part_in_r²SCAN_eV": -2.73}], "in_r²SCAN": {"bader_charge_without_and_with_the_hole_e": [0.95, 0.3], "species'_gain_of_bader_electrons_with_the_hole": 0.95, "range_of_the_like_atoms'_initial-state_shifts_from_this_one_eV": [-0.29, 0.08], "correction_for_the_hole's_images_already_included_eV": 0.0}}, {"line": "O 1s", "atom": "O9", "which_is": "O in C5MoO5, bonded to C", "atoms_like_it_with_itself": 1, "bond_lengths_ang": {"C": [1.14]}, "height_over_the_clean_face's_outermost_heavy_atom_ang": 3.4, "binding_energy_eV": {"r²SCAN": 532.59, "RPBE": 532.55, "PBEsol": 532.63}, "shifts": [{"from": "free Mo(CO)6's O bonded to C", "eV": {"r²SCAN": -2.1, "RPBE": -2.12, "PBEsol": -2.01}, "initial-state_part_in_r²SCAN_eV": -0.03, "final-state_part_in_r²SCAN_eV": -2.07}], "in_r²SCAN": {"bader_charge_without_and_with_the_hole_e": [-1.12, -0.71], "species'_gain_of_bader_electrons_with_the_hole": 0.82, "correction_for_the_hole's_images_already_included_eV": -0.03}}, {"line": "O 1s", "atom": "O10", "which_is": "O in C5MoO5, bonded to C", "atoms_like_it_with_itself": 2, "bond_lengths_ang": {"C": [1.14]}, "height_over_the_clean_face's_outermost_heavy_atom_ang": 3.6, "binding_energy_eV": {"r²SCAN": 532.72, "RPBE": 532.64, "PBEsol": 532.72}, "shifts": [{"from": "free Mo(CO)6's O bonded to C", "eV": {"r²SCAN": -1.97, "RPBE": -2.02, "PBEsol": -1.92}, "initial-state_part_in_r²SCAN_eV": 0.4, "final-state_part_in_r²SCAN_eV": -2.37}], "in_r²SCAN": {"bader_charge_without_and_with_the_hole_e": [-1.11, -0.72], "species'_gain_of_bader_electrons_with_the_hole": 0.89, "range_of_the_like_atoms'_initial-state_shifts_from_this_one_eV": [0.0, 0.17], "correction_for_the_hole's_images_already_included_eV": -0.02}}, {"line": "Mo 3d5/2", "atom": "Mo11", "which_is": "surface Mo bonded to O and 10 Mo, and to C and O of the species", "atoms_like_it_with_itself": 2, "bond_lengths_ang": {"O": [2.08], "Mo": "2.60 to 3.20", "species C": [2.46], "species O": [2.46]}, "height_over_the_clean_face's_outermost_heavy_atom_ang": -1.1, "binding_energy_eV": {"r²SCAN": 228.08, "RPBE": 228.04, "PBEsol": 228.04}, "shifts": [{"from": "the substrate's own line", "eV": {"r²SCAN": 0.18, "RPBE": 0.14, "PBEsol": 0.15}, "initial-state_part_in_r²SCAN_eV": 0.33, "final-state_part_in_r²SCAN_eV": -0.15}], "in_r²SCAN": {"bader_charge_without_and_with_the_hole_e": [0.48, 0.03], "range_of_the_like_atoms'_initial-state_shifts_from_this_one_eV": [0.0, 0.15], "correction_for_the_hole's_images_already_included_eV": 0.0}}, {"line": "O 1s", "atom": "O12", "which_is": "surface O bonded to 3 Mo, and to Mo of the species", "atoms_like_it_with_itself": 1, "bond_lengths_ang": {"Mo": [2.02, 2.07, 2.09], "species Mo": [2.14]}, "height_over_the_clean_face's_outermost_heavy_atom_ang": 0.1, "binding_energy_eV": {"r²SCAN": 530.77, "RPBE": 530.84, "PBEsol": 531.09}, "in_r²SCAN": {"bader_charge_without_and_with_the_hole_e": [-1.14, -0.79], "correction_for_the_hole's_images_already_included_eV": 0.0}}, {"line": "Mo 3d5/2", "atom": "Mo13", "which_is": "surface Mo bonded to O and 10 Mo, and to C of the species", "atoms_like_it_with_itself": 2, "bond_lengths_ang": {"O": [2.07], "Mo": "2.61 to 3.31", "species C": [2.01]}, "height_over_the_clean_face's_outermost_heavy_atom_ang": -1.0, "binding_energy_eV": {"r²SCAN": 228.06, "RPBE": 228.02, "PBEsol": 228.01}, "shifts": [{"from": "the substrate's own line", "eV": {"r²SCAN": 0.16, "RPBE": 0.12, "PBEsol": 0.11}, "initial-state_part_in_r²SCAN_eV": 0.19, "final-state_part_in_r²SCAN_eV": -0.03}], "in_r²SCAN": {"bader_charge_without_and_with_the_hole_e": [0.59, 0.14], "range_of_the_like_atoms'_initial-state_shifts_from_this_one_eV": [0.0, 0.08], "correction_for_the_hole's_images_already_included_eV": 0.0}}, {"line": "Mo 3d5/2", "atom": "Mo14", "which_is": "surface Mo bonded to 2 O and 10 Mo, and to C of the species", "atoms_like_it_with_itself": 2, "bond_lengths_ang": {"O": [2.01, 2.07], "Mo": "2.61 to 3.23", "species C": [2.5]}, "height_over_the_clean_face's_outermost_heavy_atom_ang": -1.2, "binding_energy_eV": {"r²SCAN": 228.19, "RPBE": 228.15, "PBEsol": 228.14}, "shifts": [{"from": "the substrate's own line", "eV": {"r²SCAN": 0.29, "RPBE": 0.25, "PBEsol": 0.25}, "initial-state_part_in_r²SCAN_eV": 0.33, "final-state_part_in_r²SCAN_eV": -0.04}], "in_r²SCAN": {"bader_charge_without_and_with_the_hole_e": [0.7, 0.23], "correction_for_the_hole's_images_already_included_eV": 0.0}}], "agreement_of_the_functionals": {"shifts_whose_sign_they_agree_on": 14, "shifts_whose_sign_they_disagree_on": 0, "their_mean_span": "0.13 eV, or 6% of the shifts' mean size"}, "clean_face's_top_atoms'_binding_energies_in_r²SCAN_eV": ["O bonded to 3 Mo, 0.0 Å deep: 530.12", "Mo bonded to 2 O and 10 Mo, 1.1 Å deep: 228.29", "Mo bonded to O and 10 Mo, 1.2 Å deep: 228.05", "Mo bonded to 14 Mo, 3.4 Å deep: 228.01"], "structure": {"about": "In Å, with z along the outward normal. The atoms with lines are numbered, and the rest of the species and the slab's nearest atoms follow.", "cell_ang": [[10.891, 0.0, 0.0], [-3.63, 10.268, 0.0], [0.0, 0.0, 22.0]], "atoms": ["Mo1 0.00 0.00 0.00", "O2 0.18 3.09 -0.53", "O3 2.26 -2.18 -0.22", "C4 0.38 1.94 -0.99", "C5 -4.03 -0.97 -0.85", "C6 1.42 -1.36 -0.37", "O7 -4.37 -0.70 0.22", "C8 -0.62 -1.42 1.32", "O9 2.25 1.13 1.89", "O10 -0.96 -2.21 2.07", "Mo11 2.49 -1.52 -2.58", "O12 -1.48 -0.67 -1.39", "Mo13 -3.03 -1.46 -2.53", "Mo14 -5.63 -1.61 -2.66", "C 1.42 0.72 1.22", "C -1.34 1.20 1.07", "O -1.99 1.82 1.76", "O -6.90 -0.58 -1.49", "Mo -0.12 -1.57 -2.58", "O -6.10 -3.25 -1.50", "Mo -1.06 1.00 -2.59", "Mo 1.59 1.09 -2.53", "Mo 0.64 3.65 -2.58", "Mo -6.51 -2.81 -4.81", "O -5.08 -5.72 -1.48", "O -0.65 -3.23 -1.48", "Mo 3.39 -4.06 -2.67", "Mo -3.88 1.11 -2.69", "Mo -4.64 -4.15 -2.62", "Mo 1.67 -2.81 -4.85", "Mo -6.47 1.00 -2.63", "Mo 3.48 -0.24 -4.81", "Mo -4.67 -0.26 -4.87", "Mo -2.05 -4.04 -2.67", "O -7.77 1.96 -1.43", "Mo -3.76 -2.81 -4.87", "Mo -1.92 -0.25 -4.83", "O -2.50 1.95 -1.48", "Mo -1.98 3.57 -2.61", "Mo 0.78 -0.26 -4.83", "Mo 0.78 -4.15 -2.62"]}, "run_times": ["the ground state of a slab in VASP, in PBEsol and then RPBE and then r²SCAN (85 atoms): 3,636 s on 16 vCPUs (AMD EPYC).", "a core hole of a slab in VASP, in PBEsol and then RPBE and then r²SCAN, 14 runs (85 atoms): 2,213 to 5,677 s each on 16 vCPUs (AMD EPYC, Intel Xeon)."]}